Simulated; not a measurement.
{"film": "amorphous In–Ga–Zn oxide (In:Ga:Zn = 1:2:1)", "defect": "a proton", "series": "Protons in whole cells of amorphous In–Ga–Zn oxides, from film to film", "method": "Plane-wave PAW DFT in our DFT code, at the one k-point (¼, ¼, ¼) and at the film's own fixed lattice. r²SCAN found the structures, with the middle of a smooth cutoff at 330 eV in the searches and then at 540 eV. HSE06, DD-PBE0 and HISS are single points at those structures, at 510 eV. DD-PBE0 has 1/ε∞ = 0.287 of exact exchange, by the film's calculated ε∞, and HISS is a double range-separated hybrid. An even number of electrons was relaxed without spin, and then tested for a lower magnetic state in r²SCAN, but not in the hybrids. \"HSE06, relaxed\" has each structure converged again in HSE06. The search alone was at the k-point (½, ½, ½). A site is named by the metals about its O in the perfect film. The proton was relaxed from three starts on every O, and from more on the lower ones, with no anneal of the film. The hydride was relaxed in holes throughout the cell, and again about the lowest. A minimum or a hop wasn't kept if its atoms that move over 0.5 Å are 20 or more, and form a chain across the cell, and so join their own images. A glass can relax for good when it's disturbed. So at low or limiting minima the defect was undone and the film relaxed, and any gain of over 0.05 eV was added back there, and at each minimum that is nearer to that film than to the first. That test can miss a gain, so a low site may still owe some of its depth to one. It can also find a gain that a form hadn't taken, which puts that form too high. At −1, H was also searched throughout the cell as a hydroxyl beside two electrons that metals trap, mostly by drawing two metals together as the O between them made way. That search was at (¼, ¼, ¼), and passed over any form whose undoing left the glass itself lower. Each such form has its own correction for images. It had no hops, so how fast it arises is unknown. Hops between those minima were then tried in rounds, the likeliest to carry the flow first, by nudged elastic bands or from guessed saddles, and each saddle was converged and relaxed down both sides. It gets the lesser of their gains, and lies no lower than either. A converged elastic band also joins its own ends, at its top, and a low one that failed to was run longer, with twice the images. A band can step over a narrow saddle or a gain, or pass through a minimum or a hop that spans the cell, and so may join its ends too low. The search paired only minima whose O lie within 3.5 Å in the perfect film, and tried at most two hops between two O. But the film can shift two O together, so a last stage also allowed pairs whose O lie further apart, and any hop that was guessed to be low. It tried those that were likely to lower the way across, in up to six rounds. The long-range barrier is the top of the lowest way that was found from a site to its own periodic image, over the cell's lowest site, without the zero-point energy. The diffusivity D is that of one defect in equilibrium on the whole periodic network, as the mean of three axes. The search aims at the lowest way in any direction, so D is often that of one channel, which repeats from cell to cell. Rates are from harmonic transition-state theory with quantum modes and no thermal expansion, times Skodje and Truhlar's tunnelling factor for a parabolic barrier. A prefactor is one saddle's rate divided by exp(−barrier/kT), so it includes the zero-point energy, which the barrier leaves out. Every method's rate has r²SCAN's prefactor, in which any other mode within 15 cm⁻¹ of zero counts as 15. The modes are the whole cell's, at the search's settings. A site's share of the time includes its vibrations' free energy, and a rate from the lowest site counts only for that site's share. Only the sites and saddles that matter most were converged at 540 eV, and have their own hybrids and modes. The rest keep the search's energies, moved as those moved on average, though a hybrid can reorder them by a few tenths of an eV. A linear fit of ours, of the hybrids' energies to interatomic distances, then picked any further minima of charge +1 that a hybrid might put under the lowest, and up to three of those were converged too. One was passed over if it lay in another relaxed film, or if its own or a neighbour's undoing showed a gain in r²SCAN, or by that fit one of over half its depth in a hybrid. No value is the fit's. It also picked saddles to converge, where their assumed heights made a hybrid's way across seem too low or too high. A step's free energy is never taken as lower than that of either end. Where unconverged minima more than halved D in that way, the weightiest were converged too. A missed hop would make D too low, and a missed deeper site too high. A real film also has rarer and deeper sites than one cell, and other defects that trap, so fewer defects should move more slowly there. A formation energy has the Fermi level at the same method's conduction edge, with the atoms at rest, counts O from ½O₂ and H from ½H₂, and has Kumagai and Oba's correction for a charge's images, as the mean over the cell's converged structures at that charge. The level is the Fermi level at which the lowest forms that were found at the two charges tie, wherever they lie in the cell. It's counted from that edge, so one in the gap is negative. D at the edge is for the Fermi level at the conduction edge, if the proton freely becomes the cell's lowest hydride or, where that was searched, its lowest hydroxyl beside two trapped electrons, which are assumed not to move. It counts H's own three modes in each. A hydride can in fact hop, which may raise it by several decades where the (+1/−1) level is in the gap, while a lower form at −1 would lower it. In, Ga and Zn count as bonded to O within 2.65, 2.35 and 2.5 Å, and to H within 2.45, 2.2 and 2.25. A bond to O is broken or made if it passes that by 0.15 Å on both sides.", "film's_making": "The film is modelled by 8 cubic, periodic and stoichiometric cells of 171 atoms, with no surface and no hydrogen of their own. A learned potential cooled each from a melt, at 10 K/ps from 1,900 to 700 K, at no pressure. r²SCAN relaxed the cells to zero pressure, though a cube keeps a shear stress of about 1 GPa, and aged them: it put a vacancy (neutral, and +2) or a proton at each O, or a hydride beside each metal atom, relaxed, undid that and relaxed again, and kept any form that was over 0.04 eV lower with no O–O or metal–metal bond. A wider search can still find lower ones. A sputtered or ALD film isn't made so, and its structure may differ.", "known_errors": "In six cells of different compositions, r²SCAN's search went on with more starts at every O and about 70% more hops, but within its limits on which minima it pairs. That moved the barrier by at most 0.04 eV (3%), and D at 300 °C by at most 0.4 of a decade. An anneal by a learned potential, of 32 ps at up to 900 K, then led to a deeper site in two, by 0.12 and 0.18 eV (9 and 15% of the barrier, and about a decade in D), or in all six, by up to 0.5, if changes that span the cell count. In 14 cells the lowest site and the two weightiest saddles were converged again in a cell eight times as large, in r²SCAN at the lower cutoff and with no new search. The heights of 27 saddles moved by 0.12 eV (root mean square; 9% of the mean barrier), and by up to 0.3, while 1 didn't converge. None of those cells was of lowered density. Some of a site's depth in a hybrid may be a gain of the film's that r²SCAN lacks. The remaining tests were of single hops in such films. At the full cutoff and with opposite finite differences, 12 hops' r²SCAN prefactors moved by 0.08 of a decade (root mean square; 20%), but the harmonic approximation itself wasn't tested. At the same structures, 31 r²SCAN barriers differed in VASP by 0.05 eV (root mean square; 6%). Against the RPA at the same structures, 36 barriers of defects with H were on average 12% lower in r²SCAN, and 7 to 8% in HSE06 and DD-PBE0, while HISS's scattered by 12%. For 24 of bare vacancies, the root mean square difference was 5% in HSE06 and DD-PBE0, 10% in r²SCAN and 14% in HISS.", "lab_check": "For H⁺ in crystalline In₂O₃, HSE06's diffusivity at 450 °C was 6 times the measured one, within our bar of 30 times, but its activation energy was 44% (0.21 eV) too high, which misses our bar of 25%. In amorphous InGaZnO₄, HSE06's diffusivity (a geometric mean of eight cells) was off from four measured ones by a factor of 12 (from the logarithms' root mean square), within the bar of 30, being about 12 times too low at 100 °C and 19 times too high at 400. Its activation energy was 54% (0.44 eV) over the slope through those four, which misses the bar of 25%, and the other methods' were 46 to 68% over. The search was widened after the first comparison, in which HSE06 had a factor of 14 and 61%. The four are from one study, by way of a later paper's figure, of films rich in H whose ratio we took to be 1:1:1, and don't lie on one line: deuterium's slope up to 200 °C is 0.89 eV, and H's from 300 °C is 1.29. In crystalline ZnO, where we set no bar as measured slopes disagree, HSE06's diffusivity at 300 °C was about 85 times two measured ones, which traps may lower. Models of films' anneals and transistors' drift that were built on like calculations have missed their tests against measurements.", "cell": {"name": "cell 6", "atoms": "In18 Ga36 Zn18 O99", "side_Å": 13.02, "film's_density_g/cm³": 5.66, "defects_per_cm³": "5e+20"}, "search": "444 relaxations and 376 tried hops (16 of them in the last stage) gave 329 minima and 308 saddles that were kept. Of those, 7 sites and 14 tops were converged at 540 eV and kept, which in r²SCAN at 300 °C have 96% of the defect's time and 98% of the resistance. The main ones are given.", "lowest_sites": [{"site": "O 145 (InGaZn)", "hydrogen": [{"nearest_O_Å": 1.021, "next_O_Å": 1.48, "between_those_O_Å": 2.49, "nearest_O's_metals": "Ga at 1.83 Å (4 O), In at 2.18 Å (6 O)", "Bader_charge_e": 0.63}], "film's_change": {"furthest_move": "Zn by 0.42 Å", "bonds_broken": "1 Zn–O"}, "over_the_lowest_eV": {"r²SCAN": 0.0, "HSE06": 0.01, "DD-PBE0": 0.05, "HISS": 0.14, "HSE06, relaxed": 0.01}, "share_of_the_defect's_time_in_r²SCAN": {"100 °C": "36%", "400 °C": "17%"}}, {"site": "O 145 (InGaZn)", "hydrogen": [{"nearest_O_Å": 0.99, "next_O_Å": 1.71, "between_those_O_Å": 2.67, "nearest_O's_metals": "Ga at 1.86 Å (5 O), In at 2.17 Å (6 O)", "Bader_charge_e": 0.63}], "film's_change": {"furthest_move": "Ga by 1.48 Å", "move_over_0.5_Å": "2 Ga and 1 O", "bonds_broken": "2 Ga–O and 1 Zn–O", "bonds_made": "3 Ga–O"}, "over_the_lowest_eV": {"r²SCAN": 0.04, "HSE06": 0.09, "DD-PBE0": 0.15, "HISS": 0.32, "HSE06, relaxed": 0.08}, "share_of_the_defect's_time_in_r²SCAN": {"100 °C": "31%", "400 °C": "26%"}}, {"site": "O 91 (In3Zn)", "hydrogen": [{"nearest_O_Å": 0.971, "next_O_Å": 2.17, "between_those_O_Å": 3.07, "nearest_O's_metals": "Zn at 2.00 Å (5 O), In at 2.32 Å (6 O), In at 2.54 Å (6 O)", "Bader_charge_e": 0.57}], "film's_change": {"furthest_move": "Zn by 0.99 Å", "move_over_0.5_Å": "1 Zn, 3 O and 2 In", "bonds_broken": "2 In–O, 1 Ga–O and 2 Zn–O", "bonds_made": "2 In–O, 1 Ga–O and 2 Zn–O"}, "over_the_lowest_eV": {"r²SCAN": 0.07, "HSE06": 0.0, "DD-PBE0": 0.0, "HISS": 0.0, "HSE06, relaxed": 0.0}, "share_of_the_defect's_time_in_r²SCAN": {"100 °C": "4%", "400 °C": "8%"}}], "lowest_way_across_in_r²SCAN": {"steps": 17, "sites": "O 73 (In3), O 145 (InGaZn), O 88 (In2Zn), O 86 (InGa2), O 150 (InGa2), O 116 (Ga3), O 73 (In3)"}, "limiting_steps": [{"step": "the proton turns on its O", "top": "a saddle", "sites": ["In3"], "H_moves_Å": 2.49, "film's_change": {"furthest_move": "O by 0.50 Å", "bonds_made": "1 Ga–O"}, "hydrogen": [{"nearest_O_Å": 0.97, "next_O_Å": 1.83, "between_those_O_Å": 2.69, "nearest_O's_metals": "In at 2.15 Å (6 O), In at 2.18 Å (6 O), In at 2.51 Å (6 O)", "Bader_charge_e": 0.59}], "atoms_within_3.5_Å_of_the_moving_H_xyz": "H 0.00 0.00 0.00; O 0.62 -0.41 -0.62; O -0.20 0.73 1.67; Ga -1.25 -0.75 1.79; In 1.23 1.96 -0.10; O -1.75 -1.60 0.18; In -0.37 -2.25 -1.28; In 2.03 -0.16 -2.22; O 0.94 1.88 -2.18; O -2.42 1.85 -0.26; O 2.38 1.44 1.51; Ga 1.29 0.71 2.83; O 3.08 -1.46 0.74", "imaginary_wavenumber_cm⁻¹": 459, "over_the_lowest_site_eV": {"r²SCAN": 0.95, "HSE06": 0.93, "DD-PBE0": 0.95, "HISS": 1.0, "HSE06, relaxed": 0.92}, "prefactor_from_r²SCAN's_lowest_site_THz": {"100 °C": 58.0, "200 °C": 65.0, "300 °C": 71.0, "400 °C": 77.0}, "share_of_the_network's_resistance_in_r²SCAN": {"100 °C": "83%", "400 °C": "34%"}, "sets_the_barrier_in": ["r²SCAN"]}, {"step": "the proton moves to another O", "top": "a saddle", "sites": ["InGa2", "In2Zn"], "H_moves_Å": 0.74, "film's_change": {"furthest_move": "Ga by 1.01 Å", "move_over_0.5_Å": "1 Ga, 1 Zn and 1 O", "bonds_broken": "1 Ga–O and 1 Zn–O", "bonds_made": "1 Ga–O and 2 Zn–O"}, "hydrogen": [{"nearest_O_Å": 1.131, "next_O_Å": 1.35, "between_those_O_Å": 2.47, "nearest_O's_metals": "Ga at 1.92 Å (4 O), Ga at 2.04 Å (4 O), In at 2.22 Å (6 O)", "Bader_charge_e": 0.62}], "atoms_within_3.5_Å_of_the_moving_H_xyz": "H 0.00 0.00 0.00; O -1.09 0.23 0.19; O 1.25 -0.33 -0.38; Ga -1.39 -1.04 -1.37; Ga -1.05 1.75 1.36; O -0.52 0.01 -2.49; In 2.12 1.58 0.01; O 0.70 2.16 1.43; O -1.39 -2.32 -0.06; O 0.25 -1.61 2.20; In -1.79 -1.16 1.78; Zn 1.37 -0.49 -2.37; In 2.02 -1.70 0.99; O 1.03 2.24 -1.68; O -1.51 0.82 2.89; Ga -0.56 3.05 -1.50; O -1.60 3.05 0.14", "imaginary_wavenumber_cm⁻¹": 317, "over_the_lowest_site_eV": {"r²SCAN": 0.9, "HSE06": 0.94, "DD-PBE0": 1.0, "HISS": 1.12, "HSE06, relaxed": 0.94}, "prefactor_from_r²SCAN's_lowest_site_THz": {"100 °C": 65.0, "200 °C": 39.0, "300 °C": 28.0, "400 °C": 23.0}, "share_of_the_network's_resistance_in_r²SCAN": {"100 °C": "16%", "400 °C": "49%"}, "sets_the_barrier_in": ["HSE06", "DD-PBE0", "HSE06, relaxed"]}, {"step": "the proton moves to another O", "top": "a saddle", "sites": ["In2Zn", "InGaZn"], "H_moves_Å": 2.13, "film's_change": {"furthest_move": "Zn by 0.42 Å", "bonds_broken": "1 Zn–O"}, "hydrogen": [{"nearest_O_Å": 1.184, "next_O_Å": 1.23, "between_those_O_Å": 2.41, "nearest_O's_metals": "Zn at 2.09 Å (4 O), In at 2.13 Å (5 O), In at 2.15 Å (6 O)", "Bader_charge_e": 0.62}], "atoms_within_3.5_Å_of_the_moving_H_xyz": "H 0.00 0.00 0.00; O 0.99 -0.25 0.60; O -0.97 0.11 -0.76; Zn 1.42 -0.82 -1.35; Ga -2.19 -0.70 0.28; O 0.37 2.49 -0.29; In 1.43 1.72 1.35; O 0.14 -2.25 -1.41; O -2.42 0.50 1.67; In 1.25 -1.49 2.31; O 2.33 0.71 -1.92; In -1.60 1.19 -2.41; O -2.11 -2.10 1.47; O 0.65 -3.21 1.14", "imaginary_wavenumber_cm⁻¹": 599, "over_the_lowest_site_eV": {"r²SCAN": 0.83, "HSE06": 0.85, "DD-PBE0": 0.9, "HISS": 1.0, "HSE06, relaxed": 0.86}, "prefactor_from_r²SCAN's_lowest_site_THz": {"100 °C": 170.0, "200 °C": 84.0, "300 °C": 56.0, "400 °C": 42.0}, "share_of_the_network's_resistance_in_r²SCAN": {"100 °C": "1%", "400 °C": "9%"}}, {"step": "the proton moves to another O", "top": "a saddle", "sites": ["InGa2", "InGa2"], "H_moves_Å": 1.26, "film's_change": {"furthest_move": "O by 0.60 Å", "move_over_0.5_Å": "1 O", "bonds_broken": "1 In–O", "bonds_made": "1 Ga–O"}, "hydrogen": [{"nearest_O_Å": 1.185, "next_O_Å": 1.26, "between_those_O_Å": 2.42, "nearest_O's_metals": "Ga at 1.96 Å (4 O), Ga at 2.08 Å (5 O), In at 2.24 Å (5 O)", "Bader_charge_e": 0.63}], "atoms_within_3.5_Å_of_the_moving_H_xyz": "H 0.00 0.00 0.00; O 1.03 -0.05 -0.58; O -0.88 -0.02 0.91; In 1.55 -1.62 0.92; Ga 1.92 1.45 0.55; O 1.50 0.27 2.01; Ga -2.17 -1.32 0.61; O -1.58 -1.98 -0.98; Ga -0.64 0.53 2.66; Ga 1.52 -1.16 -2.12; O 1.55 2.74 -0.80; O 1.87 -2.56 -0.96", "imaginary_wavenumber_cm⁻¹": 821, "over_the_lowest_site_eV": {"r²SCAN": 0.78, "HSE06": 0.85, "DD-PBE0": 0.94, "HISS": 1.18, "HSE06, relaxed": 0.84}, "prefactor_from_r²SCAN's_lowest_site_THz": {"100 °C": 2300.0, "200 °C": 950.0, "300 °C": 560.0, "400 °C": 400.0}, "share_of_the_network's_resistance_in_r²SCAN": {"100 °C": "0%", "400 °C": "0%"}, "sets_the_barrier_in": ["HISS"]}], "long-range_barrier_eV": {"r²SCAN": 0.95, "HSE06": 0.94, "DD-PBE0": 1.0, "HISS": 1.18, "HSE06, relaxed": 0.94}, "its_range_across_methods": {"eV": 0.24, "percent_of_their_mean": 24}, "that_barrier_plus_the_lowest_site's_formation_energy_eV": {"r²SCAN": -0.06, "HSE06": 0.14, "DD-PBE0": 0.6, "HISS": 0.64, "HSE06, relaxed": 0.18}, "level_(+1/−1)_between_the_lowest_forms,_with_H⁻_alone_at_−1,_from_the_conduction_edge_eV": {"r²SCAN": 0.92, "HSE06": 0.75, "DD-PBE0": 0.32, "HISS": 0.43, "HSE06, relaxed": 0.71}, "that_level_with_the_lower_of_H⁻_and_a_hydroxyl_beside_two_trapped_electrons_eV": {"r²SCAN": 0.65, "HSE06": 0.43, "DD-PBE0": 0.02, "HISS": 0.21, "HSE06, relaxed": 0.4}, "methods_agree_on_that_one's_sign": true, "diffusivity": {"100 °C": {"log10_of_D_in_cm²/s": {"r²SCAN": -13.8, "HSE06": -13.9, "DD-PBE0": -14.2, "HISS": -15.7, "HSE06, relaxed": -13.8}, "range_in_decades": 1.9, "log10_of_D_at_the_edge": "the same", "proton's_over_deuteron's_in_r²SCAN": 1.5}, "200 °C": {"log10_of_D_in_cm²/s": {"r²SCAN": -11.3, "HSE06": -11.5, "DD-PBE0": -11.7, "HISS": -12.9, "HSE06, relaxed": -11.4}, "range_in_decades": 1.6, "log10_of_D_at_the_edge": {"r²SCAN": -11.3, "HSE06": -11.5, "DD-PBE0": -11.8, "HISS": -12.9, "HSE06, relaxed": -11.4}, "proton's_over_deuteron's_in_r²SCAN": 1.5}, "300 °C": {"log10_of_D_in_cm²/s": {"r²SCAN": -9.7, "HSE06": -9.9, "HISS": -11.1, "HSE06, relaxed": -9.9}, "range_in_decades": 1.4, "log10_of_D_at_the_edge": "the same", "proton's_over_deuteron's_in_r²SCAN": 1.5}, "400 °C": {"log10_of_D_in_cm²/s": {"r²SCAN": -8.7, "HSE06": -8.8, "DD-PBE0": -9.1, "HISS": -9.8, "HSE06, relaxed": -8.8}, "range_in_decades": 1.2, "log10_of_D_at_the_edge": "the same", "proton's_over_deuteron's_in_r²SCAN": 1.5}}, "Arrhenius_fit_of_D": {"activation_energy_eV": {"r²SCAN": 0.85, "HSE06": 0.84, "DD-PBE0": 0.85, "HISS": 0.97, "HSE06, relaxed": 0.84}, "log10_of_D0_in_cm²/s": {"r²SCAN": -2.2, "HSE06": -2.6, "DD-PBE0": -2.7, "HISS": -2.5, "HSE06, relaxed": -2.5}}, "notes": ["The defect was undone at 52 minima of charge +1, and the film gained under 0.05 eV at each.", "At 540 eV, 1 of the search's low minima became the same structure as another, which is counted once.", "At 1 of the converged sites and tops the run in relaxed HSE06 failed or moved away, so the HSE06 single point stands in, plus the others' mean change on relaxing."], "run_times": ["rough r²SCAN relaxations of a search, in our DFT code, 56 runs (171 atoms): 51 to 272 s each on 4 vCPUs (AMD EPYC, Intel Xeon).", "rough r²SCAN searches for saddles, from guesses or nudged elastic bands, with their descents, in our DFT code, 120 runs (172 atoms): 797 to 6,310 s each on 4 vCPUs (AMD EPYC, Intel Xeon).", "rough r²SCAN searches for saddles, from guesses or nudged elastic bands, with their descents, in our DFT code, 16 runs (172 atoms): 136 to 881 s each on 8 vCPUs (AMD EPYC, Intel Xeon).", "rough r²SCAN relaxations of a search, in our DFT code, 2 runs (171 atoms): 49 to 169 s each on 8 vCPUs (AMD EPYC, Intel Xeon).", "r²SCAN relaxation and single point, in our DFT code, 9 runs (172 atoms): 13 to 25 s each on one H200.", "single points in HSE06, DD-PBE0, HISS, with the search for lower states, in our DFT code, 16 runs (172 atoms): 37 to 75 s each on one H200.", "HSE06 relaxation and single point, in our DFT code, 9 runs (172 atoms): 22 to 32 s each on one H200.", "the whole cell's rough r²SCAN force constants, by finite differences, in our DFT code, 15 runs (172 atoms): 125 to 185 s each on one H200.", "r²SCAN saddle search and single point, in our DFT code, 7 runs (172 atoms): 13 to 23 s each on one H200.", "HSE06 saddle search and single point, in our DFT code, 7 runs (172 atoms): 30 to 44 s each on one H200.", "the molecule H₂ in each method, in our DFT code (2 atoms): 43 s on one H200.", "r²SCAN saddle search and single point, in our DFT code, 6 runs (172 atoms): 223 to 546 s each on 8 vCPUs (AMD EPYC, Intel Xeon).", "single points in HSE06, DD-PBE0, HISS, with the search for lower states, in our DFT code, 6 runs (172 atoms): 40 to 67 s each on one H100.", "HSE06 saddle search and single point, in our DFT code, 6 runs (172 atoms): 31 to 42 s each on one H100.", "the whole cell's rough r²SCAN force constants, by finite differences, in our DFT code, 6 runs (172 atoms): 132 to 178 s each on one H100."]}